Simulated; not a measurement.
{"formula": "C17H14FeO3", "space_group": "P-1", "property": "refractive index and optical absorption", "method": {"name": "r²SCAN+rVV10 by independent particles, moved to HSE06's gap, without excitons, local fields, phonons or spin–orbit coupling", "program": "dft", "known_error": "In our tests on three crystals of molecules or rare-gas atoms the refractive index was 6 to 9% too high, partly because their relaxed cells are denser than the measured ones."}, "notes": ["The onsets rest on HSE06's gap, which is too narrow in such crystals, and leave out excitons, which lower a real edge and so take back much of that error, or reverse it. In our two tests, that gap lay 0.3 and 0.4 eV above the measured edge of absorption.", "The remaining notes are on the crystal's structure and ground state.", "In a crystal of molecules, the gap in r²SCAN+rVV10 was typically 35 to 45% narrower than by G₀W₀ in our tests."], "caution": "Some of these results are doubtful; see the notes after them.", "values": {"refractive_index_at_long_wavelengths": 1.94, "electronic_permittivity": 3.77, "refractive_index_at_589_nm": 2.06, "refractive_index_at_589_nm_by_polarisation": {"at 22° from a": 1.78, "at 32° from b": 1.96, "at 27° from c": 2.39}, "birefringence_at_long_wavelengths": 0.432, "birefringence_at_589_nm": 0.605, "abbe_number": 8.7, "onset_of_direct_absorption_at_1_per_μm_eV": 3.3, "onset_above_band_gap_eV": 0.05, "onset_of_direct_absorption_at_10_per_μm_eV": 3.36, "direct_absorption_at_589_nm_per_μm": 0, "efficiency_of_an_ideal_solar_cell_0.5_μm_thick_by_direct_absorption_percent": 2.0}, "structure": {"cell": {"a": 7.597, "b": 8.015, "c": 11.819, "alpha": 98.35, "beta": 103.78, "gamma": 102.63}, "sites": [["Fe", "2i", 0.1813, 0.426, 0.2762], ["H", "2i", -0.0128, 0.925, 0.1356], ["H", "2i", 0.0379, 0.2085, 0.0508], ["H", "2i", 0.0716, 0.9446, 0.3383], ["H", "2i", 0.1253, 0.6595, 0.6323], ["H", "2i", 0.1249, 0.3711, 0.5467], ["H", "2i", 0.1912, 0.6834, 0.8561], ["H", "2i", 0.1699, 0.4031, 0.7346], ["H", "2i", 0.2218, 0.0226, 0.147], ["H", "2i", 0.2625, 0.4401, 0.9522], ["H", "2i", 0.2993, 0.0661, 0.3516], ["H", "2i", 0.299, 0.0606, 0.5321], ["H", "2i", 0.4498, -0.0054, 0.7058], ["H", "2i", 0.4498, 0.257, 0.0492], ["H", "2i", 0.4563, 0.9666, 0.0757], ["C", "2i", 0.0451, 0.7197, 0.6823], ["C", "2i", 0.0454, 0.1978, 0.1421], ["C", "2i", 0.0821, 0.7335, 0.8064], ["C", "2i", 0.1031, 0.0415, 0.1795], ["C", "2i", 0.1097, 0.22, 0.3759], ["C", "2i", 0.1511, 0.0594, 0.3147], ["C", "2i", 0.1668, 0.2614, 0.5054], ["C", "2i", 0.1626, 0.5601, 0.1711], ["C", "2i", 0.2445, 0.6079, 0.3954], ["C", "2i", 0.2583, 0.1699, 0.5745], ["C", "2i", 0.2537, 0.3228, 0.7754], ["C", "2i", 0.3075, 0.1986, 0.7037], ["C", "2i", 0.3048, 0.3432, 0.8982], ["C", "2i", 0.398, 0.3801, 0.282], ["C", "2i", 0.4107, 0.0939, 0.7601], ["C", "2i", 0.4095, 0.2393, 0.9529], ["C", "2i", 0.4613, 0.1142, 0.883], ["O", "2i", 0.1476, 0.643, 0.0994], ["O", "2i", 0.2921, 0.7305, 0.4708], ["O", "2i", 0.4659, 0.6614, 0.7173]], "relaxed_in": "r²SCAN+rVV10", "starting_structure": "a measured one from the Crystallography Open Database"}, "ground_state": {"method": "r²SCAN+rVV10", "program": "dft", "energy_above_hull_meV_per_atom": 218, "magnetic_order": "none"}, "notes_on_the_results": {"notes": ["Every transition is moved up by 0.70 eV, which makes the least direct gap 3.26 eV, as in HSE06. That is also its band gap, to within 0.02 eV.", "The transition across r²SCAN+rVV10's least direct gap, at Γ, is forbidden or nearly so: its Kane energy 2|p|²/m is under 0.01 eV. The first transition at that point whose mean Kane energy is 1 eV or more lies 0.19 eV higher.", "Some polarisation reaches 1 per μm at 3.28 eV, and at 4.17 eV all of them do, a spread of 0.89 eV. The first polarisation lies at 23° from c and the last at 9° from a, 82° apart. In between, the strongest absorption falls back to 0.00 per μm, at 3.85 eV.", "Up to 10 eV, the mean ε₂, smoothed by 0.1 eV, has 5 peaks, of which the lowest in energy and the most prominent are 7.3 at 3.5 eV, 1.2 at 4.2 eV, 2.7 at 4.9 eV and 4.6 at 6.0 eV.", "If this gap lies between the filled and the empty d levels of Fe, HSE06 may overstate it, since in pyrite it sets such levels over 1 eV farther apart than GW does (Zhang and Jiang, 2021, Front. Chem. 9, 747972). The onsets would then be too high, and the index too low.", "The remaining notes are on the crystal's structure and ground state.", "Its volume ends 8% smaller than in the measured structure from which it began. The calculation leaves out thermal and zero-point expansion."]}, "run_times": {"this_property": ["HSE06 single point with band energies (70 atoms, 18 k-points, bands at 8 k-points): 57 s on 32 vCPUs (Intel Xeon).", "r²SCAN+rVV10 single point with independent-particle optics (70 atoms, 36 k-points, 18-point k-mesh for the optics, 291 bands, k·p interpolation between the k-points): 46 s on 16 vCPUs (AMD EPYC).", "r²SCAN+rVV10 single point with independent-particle optics (70 atoms, 36 k-points, 1 k-point for the optics, 107 empty bands): 43 s on 16 vCPUs (AMD EPYC).", "Together these used 54 vCPU-minutes."]}}